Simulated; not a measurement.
{"formula": "CoNi3Pt4", "space_group": "I4/mmm", "property": "relaxed structure and formation energy", "method": {"name": "r²SCAN", "program": "dft", "known_error": "On magnetic metals in our tests, it missed measured formation enthalpies by 0.08 eV per atom and volumes by 2% on average. Its competing phases and elements may have used any of our builds. Put on one zero, their energies agreed within 0.13 meV per atom in nine of ten, but about one magnetic run in fifty ended in another state."}, "notes": ["A learned potential took the relaxation's first steps, and DFT finished it. No distortion of lower symmetry was looked for, except any that an order of spins or orbitals brings, so the crystal may be unstable against one.", "The values with spin–orbit coupling rest on a further run, with no atom moved and the spins started along c. All the others leave it out.", "The hull is built from a list of measured and predicted phases of these elements, in the same method. Most of those were relaxed by a learned potential and then loosely by DFT, which in a few left the potential's cell as it was.", "In our tests the cohesive energies of 22 transition metals missed by 0.4 eV per atom on average, and a compound carries its elements' errors in proportion.", "The states at the Fermi level are averaged over about 0.1 eV.", "A label such as Ni1 counts that element's sites, in the structure's order.", "The formation energy is relative to ferromagnetic fcc Co (lower in r²SCAN than its usual form), ferromagnetic fcc Ni and fcc Pt.", "Our list of phases has no other structure of this formula, so none was compared.", "r²SCAN puts the magnetic metals Cr, Fe and Co too low in energy beside many of their compounds, so one that has been made can seem unstable, most of all where that element is among its competing phases. In our tests, the formation energies of CoSb, Co₂P, Zr₂Co, HfCo₂, FeGe, FeSi and Cr₃Si lay about 0.1 to 0.2 eV per atom above measured ones, but those of Pt's alloys with Cr or Fe (CrPt₃, FePt, FePt₃ and Fe₃Pt) lay about as far below.", "r²SCAN can give a metal moments that are too large, or that the real one lacks, and can choose the wrong order."], "structure": {"cell": {"a": 3.826, "c": 14.44}, "sites": [["Co", "2a", 0, 0, 0], ["Ni", "2b", 0, 0, 0.5], ["Ni", "4e", 0, 0, 0.2512], ["Pt", "8g", 0, 0.5, 0.1253]], "relaxed_in": "r²SCAN", "before_relaxation": {"source": "a calculated one from the Alexandria database", "space_group": "I4/mmm", "cell": {"a": 3.846, "c": 14.619}, "sites": [["Co", "2a", 0, 0, 0], ["Ni", "2b", 0, 0, 0.5], ["Ni", "4e", 0, 0, 0.251], ["Pt", "8g", 0, 0.5, 0.1245]]}}, "values": {"formation_energy_eV_per_atom": -0.135, "energy_above_hull_meV_per_atom": 2, "cohesive_energy_eV_per_atom": 5.31, "band_gap_eV": 0.0, "states_at_fermi_level_per_eV_per_atom": 1.0, "unenhanced_sommerfeld_coefficient_mJ_per_K2_per_mol_of_atoms": 2.35, "density_g_per_cm3": 15.96, "volume_Å3_per_atom": 13.21, "magnetic_order": "ferromagnetic", "kind_of_order_is_decided_in_this_method": true, "net_moment_μB_per_formula_unit": 6.51, "formation_energy_with_spin_orbit_eV_per_atom": -0.126, "band_gap_with_spin_orbit_eV": 0.0, "states_at_fermi_level_with_spin_orbit_per_eV_per_atom": 0.98, "dimensions_of_bonding": 3, "is_polar": false, "nearest_neighbours_Å": {"Ni–Pt": 2.61, "Co–Pt": 2.63}, "neighbours": {"Co": "8 Pt at 2.63 Å and 4 Ni at 2.71 Å [cuboctahedron]", "Ni1": "8 Pt at 2.63 Å and 4 Co at 2.71 Å [cuboctahedron]", "Ni2": "8 Pt (4 at 2.61 and 4 at 2.64 Å) and 4 Ni at 2.71 Å [cuboctahedron]", "Pt": "6 Ni (2 at 2.61, 2 at 2.63 and 2 at 2.64 Å), 2 Co at 2.63 Å and 4 Pt at 2.71 Å [cuboctahedron]"}, "shortest_distances_of_other_pairs_Å": {"Co–Co": 3.83}, "lowest_mixture_of_other_formulas": [{"formula": "Co2Ni3Pt5", "space_group": "C2/m", "share_of_atoms": 0.625, "formation_energy_eV_per_atom": -0.14, "structure_is_from": "Alexandria"}, {"formula": "NiPt", "space_group": "P4/mmm", "share_of_atoms": 0.375, "formation_energy_eV_per_atom": -0.132, "structure_is_from": "the Materials Project"}], "energy_above_that_mixture_meV_per_atom": 2}, "notes_on_the_results": {"notes": ["The relaxed crystal is itself among the listed phases, one from Alexandria."]}, "run_times": {"relaxation_and_ground_state": ["The learned potential PET-OMat, first guess at the structure, which DFT may not use (8 atoms): 12 s on 4 vCPUs (AMD EPYC).", "r²SCAN single point, 14 runs: from 9 s (8 atoms, 400 k-points, light settings) to 33 s (16 atoms, 196 k-points, spin-polarised, light settings) on 4 vCPUs (AMD EPYC), summing to 4.5 min.", "r²SCAN single point, 6 runs (spin-polarised): from 9 s (16 atoms, 200 k-points, light settings) to 59 s (32 atoms, 128 k-points, light settings) on 16 vCPUs, summing to 2.5 min.", "r²SCAN relaxation, 3 runs (spin-polarised): from 14 s (8 atoms, 400 k-points, 7 steps) to 18 s (16 atoms, 196 k-points, 6 steps) on 16 vCPUs (AMD EPYC), summing to 46 s.", "r²SCAN single point with band energies (8 atoms, 972 k-points, bands at 184 k-points, spin-polarised): 19 s on 16 vCPUs (AMD EPYC).", "r²SCAN single point with density of states (8 atoms, 243 k-points, 1,944-point k-mesh for the density of states, spin-polarised): 12 s on 16 vCPUs (AMD EPYC).", "r²SCAN+SOC single point with density of states (8 atoms, 243 k-points, 1,944-point k-mesh for the density of states): 31 s on 16 vCPUs (AMD EPYC).", "Together these used 88 vCPU-minutes."]}}